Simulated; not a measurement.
{"formula": "HfZrON2", "space_group": "I4mm", "property": "dielectric response", "method": {"name": "r²SCAN perturbation theory, at 0 K", "program": "dft", "known_error": "In our tests against measurements, in r²SCAN, electronic permittivities over 5, in transition metals' compounds, were typically 16% too high (12 crystals), and static ones under 20 in those compounds were 13% off (10, mostly measured at room temperature)."}, "notes": ["The indices and the reflectance, at normal incidence, hold well below the gap and above the vibrations, and the polarisability is by Clausius and Mossotti's relation. A single permittivity is a mean over directions, and the single index and the reflectance follow from the mean electronic permittivity. The principal indices are listed lowest first, and the birefringence is their spread.", "Tensors have x along a and y in the plane of a and b, and a Born tensor is that of the atom at its site's listed position, with a row for each direction of the field.", "The listed frequencies are harmonic, at Γ and transverse, with each degenerate set given once. Stability away from Γ wasn't calculated.", "The static permittivity is for a cell that keeps its shape, so it leaves out any part from a piezoelectric strain.", "The values leave out spin–orbit coupling.", "The remaining notes are on the crystal's structure and ground state.", "The gap in r²SCAN is typically 20 to 30% too narrow, by our tests."], "caution": "Some of these results are doubtful; see the notes after them.", "structure": {"cell": {"a": 4.001, "c": 10.955}, "sites": [["Hf", "2a", 0, 0, 0], ["Zr", "2a", 0, 0, 0.3565], ["O", "2a", 0, 0, 0.1773], ["N", "4b", 0, 0.5, 0.4302]], "relaxed_in": "r²SCAN", "starting_structure": "a calculated one from the Open Quantum Materials Database"}, "values": {"static_permittivity": 13.1, "electronic_permittivity": 5.12, "ionic_permittivity": 8.0, "refractive_index": 2.26, "principal_refractive_indices": [2.005, 2.383, 2.383], "birefringence": 0.378, "reflectance_below_the_gap": 0.15, "electronic_polarisability_Å3_per_formula_unit": 12.1, "static_permittivity_tensor": [[16.2, 0, 0], [0, 16.2, 0], [0, 0, 7.03]], "electronic_permittivity_tensor": [[5.68, 0, 0], [0, 5.68, 0], [0, 0, 4.02]], "born_charges_e": [{"site": "Hf", "mean": 4.56, "tensor": [[4.83, 0, 0], [0, 4.83, 0], [0, 0, 4.02]]}, {"site": "Zr", "mean": 4.82, "tensor": [[5.15, 0, 0], [0, 5.15, 0], [0, 0, 4.14]]}, {"site": "O", "mean": -2.32, "tensor": [[-0.75, 0, 0], [0, -0.75, 0], [0, 0, -5.47]]}, {"site": "N", "mean": -3.53, "tensor": [[-4.58, 0, 0], [0, -4.65, 0], [0, 0, -1.34]]}], "infrared_active_frequencies_cm-1": [174, 200, 313, 433, 522, 653, 777], "permittivity_that_each_adds": [0.0, 0.0, 0.0, 6.99, 0.47, 0.0, 0.54], "other_optical_frequencies_cm-1": [381], "highest_polar_longitudinal_frequency_cm-1": 943}, "ground_state": {"method": "r²SCAN", "program": "dft", "energy_above_hull_meV_per_atom": 50, "magnetic_order": "none"}, "notes_on_the_results": {"notes": ["The k-mesh may be coarse for the vibrations. It wasn't refined further, since a small error in their forces would change the static permittivity by under 4%.", "Of the 8.00 that the ions add to the mean permittivity, 6.99 comes from the vibration at 433 cm⁻¹ (kinetic energy 87% N). The polar vibrations' mean frequency, weighted by what each adds and taken over inverse squares, is 447 cm⁻¹.", "The lowest optical vibration's kinetic energy is 93% O, and the highest one's 93% O.", "The remaining notes are on the crystal's structure and ground state.", "The crystal's relaxation began in space group Cm with 5 atoms in the primitive cell, and ended within 0.03 Å of the higher symmetry of space group I4mm."]}, "run_times": {"this_property": ["r²SCAN DFPT Γ-point phonons, permittivity and Born charges with their ground state (5 atoms, 200 k-points, further k-points of its own for the field's response): 35 s on 4 vCPUs (AMD EPYC)."]}}